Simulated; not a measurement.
{"formula": "C12H12N2O8S", "space_group": "P-1", "property": "orbital make-up of the electronic states", "method": {"name": "r²SCAN+rVV10, with Löwdin's projections of the states", "program": "our DFT code", "known_error": "In our tests on 61 crystals, our DFT code and VASP agreed within 0.05 eV on a centre and 1 point on a share nine times in ten, but another choice of orbitals often changes a share by 10 to 60% of itself, and typically moves a centre by 0.1 eV, or by 0.3 for an early metal's d and 0.7 for a metal's p."}, "notes": ["Our DFT code projects the states on free atoms' orbitals, made orthogonal by Löwdin's method, and our own script averages over energy, so counts and shares are approximate.", "A shell's centre is the mean energy of the middle 80% of its filled states, over all its element's atoms, and its marks are the means around their 10% and 90% points. Its count includes its share of the bonds, so a formally empty shell has one too.", "Energies are from the valence-band top, and states are counted down to −12 eV. A shell may have gaps between its marks, so its centre is a mean and needn't be a level. Weight in a distant band can pull a mark far out, and the centre too.", "The shares of the highest filled and the lowest empty state are means over any states that are degenerate with them. Those within 0.3 eV can differ, since a flatter band nearby can outweigh that state.", "The rest of the states lies in shells that aren't named, such as most elements' outer s, or in no orbital, as between the atoms.", "The remaining notes are on the crystal's structure and ground state.", "In a crystal of molecules, the gap in r²SCAN+rVV10 was typically 35 to 45% narrower than by G₀W₀ in our tests."], "caution": "Some of these results are doubtful; see the notes after them.", "values": {"filled_shells": {"C 2p": {"electrons_per_atom": 2.6, "centre_eV": -5.21, "lower_mark_eV": -9.8, "upper_mark_eV": -1.6}, "H 1s": {"electrons_per_atom": 0.6, "centre_eV": -6.5, "lower_mark_eV": -10.6, "upper_mark_eV": -3.5}, "O 2p": {"electrons_per_atom": 4.8, "centre_eV": -3.01, "lower_mark_eV": -7.2, "upper_mark_eV": -0.3}, "N 2p": {"electrons_per_atom": 3.4, "centre_eV": -6.42, "lower_mark_eV": -10.9, "upper_mark_eV": -2.3}, "S 3p": {"electrons_per_atom": 1.2, "centre_eV": -5.66, "lower_mark_eV": -7.1, "upper_mark_eV": -3.5}}, "shares_within_0.3_eV_of_the_valence_band_top_percent": {"O 2p": 97, "C 2p": 1, "the rest": 1}, "shares_within_0.3_eV_of_the_conduction_band_bottom_percent": {"C 2p": 75, "N 2p": 12, "O 2p": 9, "the rest": 4}, "shares_of_the_highest_filled_state_percent": {"O 2p": 97, "C 2p": 2, "the rest": 1}, "shares_of_the_lowest_empty_state_percent": {"C 2p": 75, "O 2p": 12, "N 2p": 9, "the rest": 3}}, "structure": {"cell": {"a": 6.814, "b": 8.312, "c": 12.042, "alpha": 100.61, "beta": 94.32, "gamma": 103.01}, "sites": [["C", "2i", 0.0628, 0.2106, 0.0186], ["C", "2i", 0.0905, 0.4592, 0.1601], ["C", "2i", 0.0944, 0.0705, 0.3528], ["C", "2i", 0.1113, 0.5455, 0.874], ["C", "2i", 0.1157, 0.2427, 0.3871], ["C", "2i", 0.1776, 0.3349, 0.1065], ["C", "2i", 0.1878, 0.9882, 0.4225], ["C", "2i", 0.1988, 0.4054, 0.8207], ["C", "2i", 0.2217, 0.6766, 0.9595], ["C", "2i", 0.2343, 0.3311, 0.4885], ["C", "2i", 0.2608, 0.5169, 0.5235], ["C", "2i", 0.3258, 0.243, 0.555], ["H", "2i", 0.0011, 0, 0.275], ["H", "2i", 0.039, 0.31, 0.3361], ["H", "2i", 0.1243, 0.1151, 0.9689], ["H", "2i", 0.1757, 0.5616, 0.2278], ["H", "2i", 0.1749, 0.8534, 0.4039], ["H", "2i", 0.2245, 0.8948, 0.0721], ["H", "2i", 0.3325, 0.3332, 0.1312], ["H", "2i", 0.3541, 0.0092, 0.5772], ["H", "2i", 0.3798, 0.6914, 0.9889], ["H", "2i", 0.3711, 0.7077, 0.6466], ["H", "2i", 0.42, 0.3001, 0.6347], ["H", "2i", 0.4363, 0.3143, 0.8281], ["O", "2i", 0.0993, 0.2901, 0.7465], ["O", "2i", 0.2074, 0.6, 0.4587], ["O", "2i", 0.2693, 0.9875, 0.8455], ["O", "2i", 0.3494, 0.5792, 0.6287], ["O", "2i", 0.3861, 0.4181, 0.8642], ["O", "2i", 0.3885, 0.0555, 0.1474], ["O", "2i", 0.4077, 0.8992, 0.6706], ["O", "2i", 0.4602, 0.8186, 0.2191], ["N", "2i", 0.1317, 0.792, 0.0111], ["N", "2i", 0.2982, 0.076, 0.521], ["S", "2i", 0.4543, 0.0029, 0.7905]], "relaxed_in": "r²SCAN+rVV10", "starting_structure": "a measured one from the Crystallography Open Database"}, "ground_state": {"method": "r²SCAN+rVV10", "program": "our DFT code", "energy_above_hull_meV_per_atom": 184, "magnetic_order": "none"}, "notes_on_the_results": {"notes": ["What a shell has below the lowest energy that is counted, as in the 2s bands of N, O and F, is left out, so its count can be short. That limit may run through a band here, so the marks and centres of H 1s and N 2p may depend on it.", "The remaining notes are on the crystal's structure and ground state.", "Its volume ends 6% smaller than in the measured structure from which it began. The calculation leaves out thermal and zero-point expansion."]}, "run_times": {"this_property": ["Our DFT code, r²SCAN+rVV10 single point with density of states (70 atoms, 48 k-points, 315-point k-mesh for the density of states): 6.0 min on 16 vCPUs (Intel Xeon)."]}}